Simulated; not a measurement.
{"formula": "FeCo5Ga2", "space_group": "I4/mmm", "property": "magnetic moments under pressure", "method": {"name": "r²SCAN, from cells of slightly less and more volume with the shape and atoms relaxed, at 0 K", "program": "dft", "known_error": "In our tests of r²SCAN on three strongly magnetic metals, the net moment's fall with pressure was within 12% of the measured one in two of them, but three times too small in YFe₂, and in 29 crystals whose d ln m/d ln V was 1 or more, another meta-GGA found no magnetic order in half, and typically differed by a factor of two in the rest."}, "notes": ["The remaining notes are on the crystal's structure and ground state.", "r²SCAN puts the magnetic metals Cr, Fe and Co too low in energy beside many of their compounds, so one that has been made can seem unstable, most of all where that element is among its competing phases.", "r²SCAN can give a metal moments that are too large, or that the real one lacks, and can choose the wrong order."], "structure": {"cell": {"a": 4.046, "c": 11.315}, "sites": [["Fe", "2a", 0, 0, 0], ["Co", "2b", 0, 0, 0.5], ["Co", "8g", 0, 0.5, 0.119], ["Ga", "4e", 0, 0, 0.2499]], "relaxed_in": "r²SCAN", "starting_structure": "a calculated one from the Alexandria database"}, "values": {"log_moment_slope_with_log_volume": 0.65, "hydrostatic_bulk_modulus_GPa": 177}, "ground_state": {"method": "r²SCAN", "program": "dft", "energy_above_hull_meV_per_atom": 40, "magnetic_order": "ferromagnetic"}, "notes_on_the_results": {"notes": ["With 2% less and more volume (steps of 0.02 in ln V), and the shape and atoms relaxed, in the same magnetic order, the pressure changes by +3.70 and −3.38 GPa, which is a bulk modulus of 177 GPa. Each 1% of volume changes a by 0.34% and c by 0.32%.", "The integral of the spin density's size, which is 1.57 μB per atom, changes by −1.33% when squeezed and by +1.26% when stretched, so d ln m/d ln V is 0.65. The net moment changes by −0.142 and +0.130 μB per formula unit."]}, "run_times": {"this_property": ["r²SCAN relaxation in a fixed cell, 7 runs (8 atoms, 864 k-points, spin-polarised): from 10 s to 16 s (both of those: 3 steps) on 16 vCPUs (AMD EPYC), summing to 90 s."]}}